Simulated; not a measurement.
{"formula": "Fr3RhH6", "space_group": "Fm-3m", "property": "spin–orbit splittings at the band edges", "method": {"name": "r²SCAN with spin–orbit coupling", "program": "dft", "known_error": "In our tests on 11 semiconductors with no atom heavier than tellurium, r²SCAN's split-off energies were typically 5% under the measured ones (in Carrier and Wei, arXiv:cond-mat/0403409), while its gaps are usually too narrow, and its spin splittings have had only one test against measurement (Sakano et al., arXiv:1205.3005)."}, "notes": ["The bands, and so the gap, were made self-consistent with spin–orbit coupling, with no atom moved.", "The crystal has an inversion, which with time reversal keeps every level twofold, so no band's spins are split.", "The remaining notes are on the crystal's structure and ground state.", "Nearly all the compounds of Fr from which the hull is built are copies of like elements' compounds, so a missing competing phase is likelier than usual.", "The gap in r²SCAN is typically 20 to 30% too narrow, by our tests."], "structure": {"cell": {"a": 9.295}, "sites": [["Fr", "4a", 0, 0, 0], ["Fr", "8c", 0.25, 0.25, 0.25], ["Rh", "4b", 0.5, 0.5, 0.5], ["H", "24e", 0.32, 0, 0]], "relaxed_in": "r²SCAN", "starting_structure": "a guess, made by putting other elements into another crystal's structure, with its cell estimated from like compounds, by learned potentials and a fit to DFT's volumes"}, "values": {"r²SCAN_gap_without_the_coupling_eV": 3.09, "r²SCAN_gap_with_the_coupling_eV": 3.03, "valence_top_at": "Γ", "conduction_bottom_at": "Γ", "valence_split_off_energy_eV": 0.14, "valence_spin_splitting_meV": 0, "valence_spin_splitting_coefficient_α_eV_Å": 0, "conduction_spin_splitting_meV": 0, "conduction_spin_splitting_coefficient_α_eV_Å": 0}, "ground_state": {"method": "r²SCAN", "program": "dft", "energy_above_hull_meV_per_atom": 0, "magnetic_order": "none"}, "notes_on_the_results": {"notes": ["Without the coupling, the valence edge at Γ is a threefold level. With it, the edge there is twofold, counting spins, and a fourfold level lies 138 meV lower, which is the split-off energy. The coupling has the reverse of its sign in p orbitals, so papers often give this energy a minus sign.", "Without the coupling, the conduction edge isn't a threefold level that lies clear of the other bands, so it gets no split-off energy."]}, "run_times": {"this_property": ["r²SCAN+SOC single point with band energies (10 atoms, 4×4×4 k-mesh, with a search for the band edges over many further k-points): 37 s on 16 vCPUs (Intel Xeon)."]}}